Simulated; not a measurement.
{"formula": "Au14ZnGa", "space_group": "Cmmm", "property": "Bader charges", "method": {"name": "r²SCAN, with Bader's analysis of the density", "program": "our DFT code", "known_error": "In our tests on over 100 crystals, our DFT code's and VASP's mean charges of an element differed by 0.01 e in the median, and by about 0.3 e at most, in perchlorates, where our DFT code's match a calculation with all the electrons."}, "notes": ["Sites are numbered by element in the order of the structure's list, and are given only where an element's atoms differ by 0.05 e or more.", "A Bader charge is not an oxidation state: in a salt it's usually smaller, and in an alloy it also counts how the atoms share the space.", "Our own script averages the atoms' charges, and gives any maximum of the density on a bond between two like atoms of a non-metal or metalloid to those atoms.", "Electrons between the atoms, as in an electride, count as an atom's unless the density has a maximum there.", "The values leave out spin–orbit coupling."], "structure": {"cell": {"a": 8.099, "b": 8.311, "c": 8.181}, "sites": [["Au", "2a", 0, 0, 0], ["Au", "2b", 0.5, 0, 0], ["Au", "4e", 0.25, 0.25, 0], ["Au", "4f", 0.25, 0.25, 0.5], ["Au", "8n", 0, 0.2527, 0.255], ["Au", "8o", 0.249, 0, 0.2595], ["Zn", "2c", 0.5, 0, 0.5], ["Ga", "2d", 0, 0, 0.5]], "relaxed_in": "r²SCAN", "starting_structure": "a calculated one from the Alexandria database"}, "values": {"mean_charges_e": {"Au": -0.11, "Zn": 0.72, "Ga": 0.76}, "charges_of_unlike_sites_e": {"Au1": -0.04, "Au2": -0.04, "Au3": -0.01, "Au4": -0.2, "Au5": -0.11, "Au6": -0.13}, "mean_basin_volumes_Å3": {"Au": 17.9, "Zn": 11.5, "Ga": 12.6}}, "ground_state": {"method": "r²SCAN", "program": "our DFT code", "energy_above_hull_meV_per_atom": 26, "magnetic_order": "none"}, "notes_on_the_results": {"notes": ["The remaining notes are on the crystal's structure and ground state.", "The crystal's relaxation began in space group Amm2 with 16 atoms in the primitive cell, and ended within 0.03 Å of the higher symmetry of space group Cmmm."]}, "run_times": {"this_property": ["Our DFT code, r²SCAN single point with Bader charges (16 atoms, 810 k-points): 2.3 min on 16 vCPUs (Intel Xeon)."]}}